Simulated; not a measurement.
{"formula": "BaMn2P2", "space_group": "I4/mmm", "property": "relaxed structure and ground state", "method": {"name": "optB88-vdW", "program": "VASP 6.6.1", "in_general": "The crystal is relaxed with density functional theory in VASP, a plane-wave PAW code, using optB88-vdW, a nonlocal van der Waals functional, with spin. DFT starts from a learned potential's guess (PET-MAD or PET-OMat) where that lies near the starting structure, and from the starting structure too where the guess goes far. A few collinear magnetic orders are tried wherever a moment survives, and the relaxation keeps the starting symmetry unless such an order lowers it. All this is at 0 K, for perfectly ordered crystals, without zero-point energy, spin–orbit coupling or a Hubbard U. VASP gives the energies, forces and stresses, and our own optimiser moves the atoms and the cell, with the stress corrected for the finite cutoff.", "caveats": ["This functional's exchange is a GGA's, which makes a magnetic insulator's gap far too narrow, or closes it. In our test rev-vdW-DF2 gave NiCl₂ 1.0 eV, where HSE06 gave 4.2."]}, "notes": ["This functional's exchange is a GGA's, which makes a magnetic insulator's gap far too narrow, or closes it. In our test rev-vdW-DF2 gave NiCl₂ 1.0 eV, where HSE06 gave 4.2."], "structure": {"cell": {"a": 3.941, "c": 12.818}, "sites": [["Ba", "2a", 0, 0, 0], ["Mn", "4d", 0, 0.5, 0.25], ["P", "4e", 0, 0, 0.3519]], "relaxed_in": "optB88-vdW", "starting_structure": "a measured one from the Crystallography Open Database", "before_relaxation": {"space_group": "I4/mmm", "cell": {"a": 4.037, "c": 13.061}, "sites": [["Ba", "2a", 0, 0, 0], ["Mn", "4d", 0, 0.5, 0.25], ["P", "4e", 0, 0, 0.357]]}}, "values": {"volume_Å3_per_atom": 19.91, "density_g_per_cm3": 5.16, "formation_energy_eV_per_atom": -0.849, "band_gap_eV": 0.0, "magnetic_order": "antiferromagnetic", "net_spin_moment_μB_per_formula_unit": 0.0, "largest_atomic_spin_moment_μB": 2.87}, "measured": ["The calculation began from the structure of COD 7221162 (Zeitschrift fuer Naturforschung, Teil B. Anorganische Chemie, Organische Chemie (33,1978-41,1986) 35 141 1980)."], "notes_on_the_results": {"notes": ["Relaxed BaMn₂P₂: space group I4/mmm, 5 atoms in the primitive cell, 19.91 Å³ per atom, 5.16 g/cm³", "Neighbours: Ba has 8 P at 3.37 Å [BaP₈ cube]. Mn has 4 P at 2.36 Å and 4 Mn at 2.79 Å [MnP₄ tetrahedron]. P has 4 Mn at 2.36 Å and 4 Ba at 3.37 Å. The shortest Ba–Mn distance is 3.76 Å and Ba–Ba 3.94 Å.", "Formation energy: −0.849 eV per atom, from bcc Ba (space group Im-3m), antiferromagnetic γ-Mn (space group I4/mmm, not its usual form) and black P (space group Cmce; measured enthalpies usually start from red P or else from white P, which lies higher).", "Magnetism: antiferromagnetic, with no net moment. Spins are opposed in all of the Mn–Mn pairs at 2.79 Å and in none at 3.94 Å. The spins form alternating (101) layers, 1.9 Å apart. The moments within atomic spheres, whose radii are about 0.4 of each atom's shortest bond and so grow with it, are Mn ±2.87 μB.", "This is the lowest state found from 22 collinear starts. On one structure close to the final one, rougher runs with fewer k-points give the states these energies in meV per Mn, by the share of Mn–Mn pairs that are opposed: this order (all at 2.79 Å and all at 6.41 Å), −152; all at 2.79 Å and none at 6.41 Å, −133; half at 2.79 Å and half at 6.41 Å, −48; half at 2.79 Å and none at 6.41 Å, −7.9; parallel (1.7 μB on Mn), 0. With each relaxed and with the full k-points, this state lies 26 meV per Mn below parallel spins. The list leaves out further states, from +3.8 up.", "Band gap (optB88-vdW): none, or under 0.05 eV, as the valence and conduction bands touch or nearly do. The density of states at the Fermi level, averaged over about 0.1 eV, is 0.20 per eV per atom."]}, "run_times": {"this_calculation": ["The learned potential PET-OMat, first guess at the structure, which DFT may not use (5 atoms): 7 s on 4 vCPUs (AMD EPYC).", "VASP, optB88-vdW single point, 31 runs: from 22 s (5 atoms, 243 k-points, light settings) to 3.1 min (10 atoms, 144 k-points, spin-polarised, light settings) on 16 vCPUs, summing to 44 min.", "VASP, optB88-vdW single point (20 atoms, 108 k-points, spin-polarised, light settings): 5.1 min on 32 vCPUs (AMD EPYC).", "The learned potential PET-OMat, finite-difference Hessian to precondition DFT's relaxation, 5 runs: from 9 s (5 atoms) to 10 s (10 atoms) on 4 vCPUs (AMD EPYC), summing to 46 s.", "VASP, optB88-vdW relaxation, 5 runs (spin-polarised): from 2.4 min (5 atoms, 243 k-points, 4 steps) to 6.9 min (10 atoms, 128 k-points, 5 steps) on 16 vCPUs, summing to 25 min.", "VASP, optB88-vdW single point with band energies (5 atoms, 512 k-points, bands at 492 k-points, spin-polarised): 3.4 min on 16 vCPUs (Intel Xeon).", "Together these used 22 vCPU-hours."]}}